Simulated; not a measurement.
{"formula": "Ba2CoSi2O7", "space_group": "P-42_1m", "property": "vacancy", "of": {"defect": "Si vacancy", "charge": 0}, "method": {"name": "r²SCAN+U (U = 2.3 eV on Co) supercell, relaxed in a fixed cell", "program": "dft", "known_error": ""}, "notes": ["It is in an antiferromagnetic supercell of 96 atoms that repeats every 11.7 Å.", "In the compound the chemical potential of Si is at most its element's, and wherever it is lower, the vacancy costs less by as much.", "Only the neutral defect was calculated, though in a crystal with a gap a charged one may cost less.", "The remaining notes are on the crystal's structure and ground state.", "In our tests on oxides, the gap in r²SCAN with a U missed measured ones by 0.5 eV on average, and was about as often too wide as too narrow.", "r²SCAN+U can choose the wrong magnetic order, or give one to a crystal that really has none."], "values": {"formation_energy_with_its_atom_put_in_its_element_eV": 11.72, "element_as": "Si (space group Fd-3m)", "change_of_net_moment_muB": 0.0}, "structure": {"cell": {"a": 8.239, "c": 5.415}, "sites": [["Ba", "4e", 0.1653, 0.6653, 0.4907], ["Co", "2a", 0, 0, 0], ["Si", "4e", 0.3636, 0.8636, 0.0419], ["O", "2c", 0, 0.5, 0.8632], ["O", "4e", 0.3602, 0.8602, 0.7459], ["O", "8f", 0.078, 0.1962, 0.8222]], "relaxed_in": "r²SCAN+U (U = 2.3 eV on Co)", "starting_structure": "a measured one from the Crystallography Open Database"}, "ground_state": {"method": "r²SCAN+U", "program": "dft", "energy_above_hull_meV_per_atom": 0, "magnetic_order": "antiferromagnetic"}, "notes_on_the_results": {"notes": ["Relaxing moves the nearest atoms: 4 O by between 0.21 Å inwards and 1.10 Å outwards. The distances that shorten by 0.4 Å or more, to under 3.6 Å, are 1 O–O from 2.75 to 1.34 Å, 1 Co–O from 3.47 to 2.56 Å, 1 O–O from 3.48 to 2.83 Å, 1 O–O from 3.66 to 2.96 Å, 1 O–O from 3.64 to 3.09 Å and 2 O–O from 4.27 to 3.42 Å.", "The crystal's gap in r²SCAN+U is 3.85 eV, and the vacancy leaves 1.0 empty states in it, about 1.1 eV above the valence band, and 1.0 empty states in it, about 1.7 eV above the valence band, and 2.0 empty states in it, about 2.3 eV above the valence band, and 3.0 empty states in it, about 3.3 eV above the valence band. Its filled levels lie up to about 0.1 eV above the valence band.", "If Si's charge in the crystal is +4, as was assumed, its vacancy leaves four holes. A U can hold them on single atoms, so relaxations were started with them on chosen atoms, and with none chosen. In the lowest, they go partly to 1 Co at 3.2 Å from the empty site. The moment within that atom's sphere is 2.7 μB, against 2.5 in the crystal. Of the three starts, two ended in that state. The start with none chosen ended with them partly on 1 Co at 3.2 Å, 0.06 eV higher, and with a net moment of 2.0 μB in the cell against the lowest's 0.0. No start put a lone hole on a single anion. Other placements may be lower.", "A learned potential (PET-OMat) gave DFT its first guess. It also pushed the atoms around this vacancy to look for other minima, and the lowest that it reached in that way led DFT to the form that counts. Such a search can miss a still lower one. Five further starting structures for DFT had a new bond or two between the vacancy's anions, or one anion moved into the empty site. Those gave no clearly lower form. Also relaxed: the same site from its first guess, 0.53 eV higher (its largest move is O's 1.04 Å); the same site from a starting structure with an anion in the empty site, 0.76 eV higher (its largest move is O's 0.98 Å and its shortest new contact is O–O at 1.33 Å); the same site from a starting structure with an anion in the empty site, 1.64 eV higher (its largest move is O's 1.02 Å and its shortest new contact is O–O at 1.50 Å); the same site from a starting structure with bonded anions, 1.68 eV higher; the same site from a starting structure with bonded anions, 1.79 eV higher; the same site from a starting structure with bonded anions, 2.17 eV higher."]}, "run_times": {"this_property": ["The learned potential PET-OMat, relaxations of a supercell with a vacancy (95 atoms, 1 defect position): 2.5 min on 16 vCPUs (AMD EPYC).", "r²SCAN+U relaxation in a fixed cell, 24 runs (9 k-points, spin-polarised): from 2.3 min (96 atoms, 5 steps) to 14 min (95 atoms, 26 steps) on 16 vCPUs (AMD EPYC), summing to 3.2 h.", "r²SCAN+U single point (24 atoms, 36 k-points, spin-polarised): 30 s on 4 vCPUs (AMD EPYC).", "r²SCAN+U single point, 2 runs (spin-polarised): 13 s (24 atoms, 64 k-points) and 2.7 min (95 atoms, 16 k-points) on 16 vCPUs (AMD EPYC).", "Together these used 53 vCPU-hours.", "Its runs, timed or not, include those on the perfect crystal, but not any shared ones behind its element's energy."]}}